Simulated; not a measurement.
{"subject": "Segregation of Cu to the coincidence interface of Rh(111) with two sheets of graphene", "series": ["Guests at the coincidence interface of Rh(111) with two sheets of graphene, in which the guest changes", "Cu at the interfaces of Rh (fcc), in which the other material or the faces that meet changes"], "method": "Plane-wave PAW r²SCAN+rVV10, at a cutoff of 450 eV, with no spin–orbit coupling, zero-point energy or entropy. The periodic cell has 155 sites and one guest for every 0.81 nm² of the interface, 9.7 Å from its images. Its size is fixed, and its second interface, whose atoms are held, is 15.8 Å away across the Rh. The learned potential PET-MAD proposed forms at the interface from 25 starts. r²SCAN+rVV10 relaxed 7 of those forms, mostly the likeliest to be lowest. The perfect crystal, in a cell of 108 sites, was searched likewise. The starts had the guest both on sites and in holes, and an atom that it replaces goes to the perfect crystal. A guest beside a vacancy wasn't tried, and a large one may lie lower there. Nor was it tried on the sites of the C or inside that, where it may lie lower. Relaxations ran to 0.015 eV/Å, looser than the program's default, on 6 k-points with a Gaussian smearing of 0.25 eV. Each energy is a single point on 35 k-points, at a smearing of 0.15 eV, with a search for lower electronic states, extrapolated to no smearing. In those the program solves a few k-points and interpolates to the rest, which isn't its default, and the search's trials take a coarser mesh. The other cells' meshes are about as dense. The other methods are such single points on r²SCAN+rVV10's lowest structures, scaled to their own volume of Rh: rev-vdW-DF2 (390 eV, lengths × 1.0064) and RPBE+D4 (390 eV, lengths × 0.995). Neighbours are an element's atoms up to 1.25 times as far as its nearest. A segregation energy is a form's energy less that of the guest's lowest form in the perfect crystal, so a negative one means that the interface binds it. Whether the guest would dissolve or precipitate isn't tested.", "known_errors": "In our tests on 6 cases at interfaces, twice the area moved the lowest segregation energy by 0.04 eV on average (8% of the mean size, and at most 0.11 eV), and the change in the work of separation by 0.07 eV on average (8% of the mean size, and at most 0.18 eV). Harder searches on other potentials found a form over 0.05 eV lower, in the bulk or at the interface, in none of 20 random cases, and on the faces in 4 of 20. None of those tests had a compound wire or SiO2. ", "lab_check": "Too few measurements could be compared to pass or fail our segregation energies at interfaces. Against the only one, a loosely measured enthalpy at Al's interface with Al₂O₃, r²SCAN bound the guest too weakly, by 57% of the measured size.", "clean_interface": {"method": "r²SCAN+rVV10", "surface_cells_of_wire_and_partner": [13, 16], "angle_between_their_shortest_lattice_vectors_deg": 13.9, "wire_strain_percent": 0, "partner_principal_strains_percent": [-1.6, -1.6], "wire_thickness_A": 15.8, "partner_thickness_A": 6.4, "wire_atoms_in_a_full_layer": 13, "wire_atoms_added_at_the_interface": 0, "wires_outer_layers": [{"atoms": 13, "spacing_from_the_partners_first_layer_A": 3.16}], "pairs_across_the_interface": {"Rh-C": {"shortest_A": 2.91}}, "work_of_separation_J_m2": 0.61, "work_of_parting_one_layer_within_the_wire_J_m2": 5.23, "found_by": "learned potentials' searches over translations and the number of the wire's atoms, with the lowest forms relaxed in r²SCAN+rVV10. The orientation and termination were chosen, and the interface was kept sharp."}, "doubts": ["Some of these results are doubtful; see the notes after them."], "in_the_perfect_crystal": [{"form": "in place of Rh", "r²SCAN+rVV10": {"site_without_the_guest": {"neighbours": "12 Rh at a mean 2.68 Å", "Voronoi_volume_A3": 13.6}, "guest_to_neighbours_A": {"Rh": [2.67, 2.67, 2.67, 2.67, 2.67, 2.67, 2.67, 2.67, 2.67, 2.67, 2.67, 2.67]}, "guest_Voronoi_volume_A3": 13.5, "largest_move_of_the_host_A": 0.01, "guest_Bader_charge_e": 0.24, "guest_Hirshfeld_moment_muB": 0.0}, "rev-vdW-DF2": {"guest_Hirshfeld_moment_muB": 0.0}, "RPBE+D4": {"guest_Hirshfeld_moment_muB": 0.0}}], "at_the_interface": [{"form": "in place of Rh, 1.6 Å from the plane (the roomiest site)", "such_places_per_nm2": 3.71, "r²SCAN+rVV10": {"site_without_the_guest": {"neighbours": "9 Rh at a mean 2.67 Å and 9 C at a mean 3.74 Å", "Voronoi_volume_A3": 16.2}, "guest_to_neighbours_A": {"Rh": [2.65, 2.66, 2.66, 2.67, 2.67, 2.67, 2.68, 2.68, 2.68], "C": [3.38, 3.45, 3.5, 3.61, 3.63, 3.68, 3.94, 4.07, 4.2]}, "guest_Voronoi_volume_A3": 16.3, "largest_move_of_the_host_A": 0.07, "guest_Bader_charge_e": 0.18, "guest_Hirshfeld_moment_muB": 0.0, "segregation_energy_eV": -0.37}, "rev-vdW-DF2": {"guest_Hirshfeld_moment_muB": 0.0}, "RPBE+D4": {"guest_Hirshfeld_moment_muB": 0.0}}, {"form": "in place of Rh, 1.6 Å from the plane", "such_places_per_nm2": 3.71, "r²SCAN+rVV10": {"site_without_the_guest": {"neighbours": "9 Rh at a mean 2.67 Å and 8 C at a mean 3.65 Å", "Voronoi_volume_A3": 16.1}, "guest_to_neighbours_A": {"Rh": [2.66, 2.66, 2.66, 2.67, 2.67, 2.67, 2.68, 2.68, 2.68], "C": [3.22, 3.37, 3.5, 3.64, 3.69, 3.87, 3.91, 3.94]}, "guest_Voronoi_volume_A3": 16.1, "largest_move_of_the_host_A": 0.04, "guest_Bader_charge_e": 0.18, "guest_Hirshfeld_moment_muB": 0.03, "segregation_energy_eV": -0.37}}, {"form": "in place of Rh, 1.6 Å from the plane", "such_places_per_nm2": 3.71, "r²SCAN+rVV10": {"site_without_the_guest": {"neighbours": "9 Rh at a mean 2.67 Å and 6 C at a mean 3.47 Å", "Voronoi_volume_A3": 15.9}, "guest_to_neighbours_A": {"Rh": [2.65, 2.65, 2.65, 2.67, 2.67, 2.68, 2.68, 2.68, 2.69], "C": [3.18, 3.2, 3.6, 3.61, 3.62, 3.7, 3.91, 3.93]}, "guest_Voronoi_volume_A3": 15.9, "largest_move_of_the_host_A": 0.07, "guest_Bader_charge_e": 0.18, "guest_Hirshfeld_moment_muB": 0.03, "segregation_energy_eV": -0.36}}, {"form": "in place of Rh, 1.6 Å from the plane", "such_places_per_nm2": 3.71, "r²SCAN+rVV10": {"site_without_the_guest": {"neighbours": "9 Rh at a mean 2.67 Å and 7 C at a mean 3.55 Å", "Voronoi_volume_A3": 15.9}, "guest_to_neighbours_A": {"Rh": [2.65, 2.65, 2.65, 2.67, 2.68, 2.68, 2.68, 2.68, 2.68], "C": [3.17, 3.32, 3.38, 3.69, 3.7, 3.72, 3.87]}, "guest_Voronoi_volume_A3": 15.9, "largest_move_of_the_host_A": 0.04, "guest_Bader_charge_e": 0.18, "guest_Hirshfeld_moment_muB": 0.0, "segregation_energy_eV": -0.35}}, {"form": "in place of Rh, 1.6 Å from the plane", "such_places_per_nm2": 1.24, "r²SCAN+rVV10": {"site_without_the_guest": {"neighbours": "9 Rh at a mean 2.68 Å and 4 C at a mean 3.20 Å", "Voronoi_volume_A3": 15.5}, "guest_to_neighbours_A": {"Rh": [2.65, 2.65, 2.65, 2.68, 2.68, 2.68, 2.68, 2.68, 2.68], "C": [3.01, 3.33, 3.36, 3.36]}, "guest_Voronoi_volume_A3": 15.6, "largest_move_of_the_host_A": 0.08, "guest_Bader_charge_e": 0.18, "guest_Hirshfeld_moment_muB": 0.03, "segregation_energy_eV": -0.33}}, {"form": "in place of Rh, 3.7 Å from the plane", "such_places_per_nm2": 1.24, "r²SCAN+rVV10": {"site_without_the_guest": {"neighbours": "12 Rh at a mean 2.67 Å", "Voronoi_volume_A3": 13.4}, "guest_to_neighbours_A": {"Rh": [2.63, 2.63, 2.63, 2.64, 2.64, 2.64, 2.67, 2.67, 2.67, 2.67, 2.67, 2.67]}, "guest_Voronoi_volume_A3": 13.2, "largest_move_of_the_host_A": 0.06, "guest_Bader_charge_e": 0.28, "guest_Hirshfeld_moment_muB": 0.0, "segregation_energy_eV": -0.19}}, {"form": "in place of Rh, 3.7 Å from the plane (the tightest site)", "such_places_per_nm2": 3.71, "r²SCAN+rVV10": {"site_without_the_guest": {"neighbours": "12 Rh at a mean 2.67 Å", "Voronoi_volume_A3": 13.4}, "guest_to_neighbours_A": {"Rh": [2.63, 2.63, 2.63, 2.64, 2.64, 2.65, 2.67, 2.67, 2.67, 2.67, 2.67, 2.67]}, "guest_Voronoi_volume_A3": 13.2, "largest_move_of_the_host_A": 0.07, "guest_Bader_charge_e": 0.28, "guest_Hirshfeld_moment_muB": 0.0, "segregation_energy_eV": -0.19}}], "lowest_form": {"segregation_energy_eV": {"r²SCAN+rVV10": -0.37, "rev-vdW-DF2": -0.4, "RPBE+D4": -0.46}, "agreement": "The methods agree on the sign. In r²SCAN+rVV10, rev-vdW-DF2 and RPBE+D4 the interface binds the guest. They span 0.09 eV, or 20% of the largest."}, "cohesion": {"method": "The cell is parted between its two materials by 13 Å of vacuum, with a dipole correction, and relaxed. The change in the work of separation is the guest's energy on the faces less that in its lowest form at the interface (Rice and Wang's measure), so a positive one strengthens it and a negative one embrittles it. This is ideal brittle parting, with no plasticity, and it matters only as far as the guest gathers there. r²SCAN+rVV10 relaxed 4 of the potential's forms on the faces. The two materials stay joined at the cell's second interface.", "lab_check": "This sort missed its lab check, of the sign of a guest's effect on adhesion. With the guest in the lowest form that counted on either face, r²SCAN (in some cases r²SCAN+rVV10) had the right sign in 12 of 13 cases where it lowers a measured adhesion, and in 6 of 11 where it raises one (3 of 11 before we found values on oxides' faces unsound, and stopped counting them). With the guest kept on the wire's face those were 9 of 13 and 9 of 11. Most of the measurements are loose, and a bare face can be far more reactive than a real one.", "doubts": ["Some of these results are doubtful; see the notes after them."], "with_the_guest_on_the_face_of_the_wire": {"form": "in place of Rh, in the outermost plane of the face of Rh", "r²SCAN+rVV10": {"site_without_the_guest": {"neighbours": "9 Rh at a mean 2.67 Å"}, "guest_to_neighbours_A": {"Rh": [2.67, 2.67, 2.67, 2.68, 2.68, 2.68, 2.68, 2.68, 2.68]}, "largest_move_of_the_host_A": 0.55, "guest_Bader_charge_e": 0.17, "guest_Hirshfeld_moment_muB": 0.04, "change_in_work_function_eV": -0.03, "segregation_energy_eV": -0.38}, "rev-vdW-DF2": {"guest_Hirshfeld_moment_muB": 0.0}, "RPBE+D4": {"guest_Hirshfeld_moment_muB": 0.0}, "change_in_work_of_separation_eV_per_guest": {"r²SCAN+rVV10": 0.0, "rev-vdW-DF2": 0.0, "RPBE+D4": -0.03}, "at_this_coverage": {"r²SCAN+rVV10": {"J_m2": 0.0, "percent_of_the_clean_work": 0.0}}, "agreement": "In r²SCAN+rVV10, rev-vdW-DF2 and RPBE+D4 the value is within 0.05 eV of zero."}, "with_the_guest_on_the_face_of_the_other_material": {"form": "added, 2.1 Å beyond the outermost plane of the face of C", "r²SCAN+rVV10": {"guest_to_neighbours_A": {"C": [2.05, 2.55, 2.57]}, "largest_move_of_the_host_A": 1.18, "guest_Bader_charge_e": 0.13, "guest_Hirshfeld_moment_muB": 0.73, "change_in_work_function_eV": 0.44, "segregation_energy_eV": 3.16}, "rev-vdW-DF2": {"guest_Hirshfeld_moment_muB": 0.64}, "RPBE+D4": {"guest_Hirshfeld_moment_muB": 0.67}, "change_in_work_of_separation_eV_per_guest": {"r²SCAN+rVV10": 3.53, "rev-vdW-DF2": 3.22, "RPBE+D4": 3.57}, "at_this_coverage": {"r²SCAN+rVV10": {"J_m2": 0.7, "percent_of_the_clean_work": 114.8}}, "agreement": "The methods agree on the sign. In r²SCAN+rVV10, rev-vdW-DF2 and RPBE+D4 it raises the work of this parting, which isn't the easiest. They span 0.35 eV, or 10% of the largest."}, "notes_on_the_results": {"doubts": ["The host's moves on the faces count from a stored cell, which moves by up to 0.3 Å with no guest.", "In r²SCAN+rVV10, on the faces, the cell without the guest is magnetic, which may be an artefact.", "In RPBE+D4, on the faces, the program questioned a state or an energy (dispersion_reference_change)."]}}, "structure": {"about": "The lowest form at the interface, relaxed in r²SCAN+rVV10, in Å, from the guest outwards. The interface is normal to z.", "cell": [[9.375, 2.32, 0.0], [-6.696, 6.959, 0.0], [0.0, 0.0, 22.198]], "atoms": "Cu 0.00 0.00 0.00; Rh -1.33 0.77 -2.17; Rh 1.33 0.76 -2.17; Rh 0.00 -1.53 -2.17; Rh 1.35 2.31 -0.03; Rh 2.67 -0.02 -0.03; Rh -1.34 -2.31 -0.02; Rh -1.32 2.32 -0.03; Rh -2.68 0.01 -0.02; Rh 1.33 -2.32 -0.03; C -0.70 -0.83 3.20; C -1.03 0.52 3.26; C 0.64 -1.22 3.21; C 1.65 -0.25 3.20; C -0.03 1.49 3.31; C 1.31 1.10 3.26; Rh -2.67 -1.54 -2.17; Rh 0.00 3.09 -2.17; Rh 2.68 -1.55 -2.17; C -1.70 -1.80 3.07; C -2.37 0.90 3.19; C 0.98 -2.57 3.17; C 2.98 -0.64 3.08; C -0.36 2.84 3.26; C 2.32 2.07 3.20; C -3.04 -1.41 2.99; C -3.37 -0.06 3.06; Rh -1.34 -0.77 -4.34; Rh 0.00 1.55 -4.34; Rh 1.34 -0.77 -4.34; C -1.36 -3.15 3.08; Rh -4.01 0.77 -2.17; Rh -1.33 -3.86 -2.17; Rh -2.67 3.09 -2.18; Rh 2.68 3.09 -2.17; Rh 1.34 -3.86 -2.17; Rh 4.02 0.77 -2.17; Rh -4.01 2.33 -0.02; Rh 4.02 -2.33 -0.02; C -0.03 -3.54 3.16; C -2.70 2.26 3.20; C -1.70 3.23 3.20; C 2.32 -2.96 3.16; C 3.32 -1.99 3.09; C 3.99 0.33 3.00; C 0.64 3.81 3.20; C 3.65 1.68 3.07; C 1.98 3.42 3.21; Rh 0.00 -3.10 -4.34; Rh -2.68 1.55 -4.34; Rh 2.69 1.55 -4.34; Rh -5.35 -0.01 -0.02; Rh 5.36 0.00 0.00; C -4.71 0.33 3.07; C -4.04 2.65 3.17; Rh -4.01 -0.78 -4.34; Rh -2.68 -3.09 -4.34; Rh 1.34 3.86 -4.34; Rh 2.68 -3.09 -4.34; Rh -1.34 3.87 -4.34; Rh 4.02 -0.77 -4.34; Rh 5.36 -1.54 -2.17; C 4.66 -2.38 3.08; C 5.33 -0.06 2.93; C -5.05 1.68 3.15; Rh 0.00 0.00 -6.53; C 5.67 -1.42 3.00; C -0.68 -0.78 6.56; C -2.01 -0.39 6.37; C 1.70 -0.20 6.57; C 0.34 0.18 6.82; C -0.34 -2.13 6.58; C -3.00 -1.35 6.12; C 2.69 0.77 6.37; C 0.01 1.55 6.86; C 2.03 -1.54 6.56; C -2.35 0.95 6.57; Rh -5.35 1.55 -4.33; Rh -1.33 -2.32 -6.53; Rh 1.34 -2.32 -6.53; Rh -2.67 0.00 -6.54; Rh 2.68 0.00 -6.54; Rh -1.33 2.32 -6.54; Rh 1.35 2.32 -6.54; Rh -6.69 2.31 -0.02; Rh 6.72 -2.32 -0.02; C -2.67 -2.71 6.12; C -1.34 -3.09 6.38; C -1.35 1.94 6.82; C 2.36 2.12 6.56; C 4.02 0.39 6.12; C 1.02 2.52 6.82; C 1.01 -2.50 6.83; C -6.39 2.07 3.17; C 3.36 -1.93 6.38; C -1.67 3.30 6.56; C -4.35 -0.96 6.12; C 4.35 -0.97 6.12; C -3.68 1.34 6.56; C 0.67 3.88 6.57; C 7.00 -1.80 3.07; C -4.68 0.38 6.38; C -1.01 -4.44 6.56; Rh -4.01 2.32 -6.52; C 1.35 -3.87 6.88; Rh 4.02 -2.32 -6.53; C 3.70 -3.27 6.58; C -4.00 2.70 6.83; Rh -5.36 0.00 -6.53; Rh 5.36 0.00 -6.54; C 5.70 -1.36 6.12; Rh 0.00 -1.54 -8.73; Rh -1.33 0.77 -8.74; Rh 1.34 0.77 -8.74; C -6.01 0.76 6.58; Rh 0.02 0.00 9.09; C 6.03 -2.70 6.37; Rh -2.67 -1.55 -8.73; Rh 2.68 -1.55 -8.73; Rh 0.01 3.09 -8.74; Rh -1.35 2.30 9.09; Rh 1.32 -2.31 9.09; Rh 1.34 2.34 9.09; Rh -2.67 -0.02 9.16; Rh 2.70 0.01 9.16; Rh -1.35 -2.33 9.16; C -6.37 2.12 6.83; Rh -6.69 2.32 -6.52; Rh -4.01 0.77 -8.72; Rh -2.67 3.09 -8.73; Rh 1.34 -3.87 -8.72; Rh 2.68 3.09 -8.73; Rh -1.33 -3.87 -8.73; Rh 4.02 0.77 -8.73; Rh 6.70 -2.32 -6.54; Rh -3.99 2.34 9.09; Rh 4.02 -2.30 9.16; Rh 5.36 -1.55 -8.73; Rh -5.33 -0.01 9.16; Rh 5.36 0.00 9.19; Rh -1.32 -0.77 -10.90; Rh 0.01 1.55 -10.91; Rh 1.34 -0.79 -10.91; Rh 0.01 -3.10 -10.89; Rh 2.67 1.55 -10.90; Rh -2.68 1.56 -10.91; Rh -6.68 2.30 9.09; Rh 6.69 -2.31 9.16; Rh -2.66 -3.10 -10.89; Rh -4.02 -0.76 -10.89; Rh 4.01 -0.78 -10.89; Rh 2.68 -3.10 -10.89; Rh -1.33 3.85 -10.90; Rh 1.36 3.87 -10.91; Rh -5.35 1.56 -10.89"}, "notes_on_the_results": {"doubts": ["In RPBE+D4, at the interface, the program questioned a state or an energy (dispersion_reference_change)."]}, "run_times": ["r²SCAN+rVV10 stresses of the perfect crystal, for its lattice, in the DFT code (1 atoms): 10 s on 16 vCPUs (AMD EPYC).", "relaxations with the learned potential PET-MAD, which propose the guest's sites, 3 runs (108 to 155 atoms): 69 to 224 s each on 16 vCPUs (Intel Xeon).", "r²SCAN+rVV10 relaxation, 12 runs (108 to 155 atoms): 158 to 1,739 s each on 8 vCPUs (AMD EPYC, Intel Xeon).", "r²SCAN+rVV10 single point, with a search for lower electronic states, in the DFT code, 10 runs (108 to 155 atoms): 332 to 5,140 s each on 16 vCPUs (AMD EPYC, AMD EPYC 9755, Intel Xeon).", "rev-vdW-DF2 stresses of the perfect crystal, for its lattice, in the DFT code (1 atoms): 8 s on 16 vCPUs (AMD EPYC).", "rev-vdW-DF2 single point, with a search for lower electronic states, in the DFT code, 4 runs (108 to 156 atoms): 22 to 40 s each on one H100.", "rev-vdW-DF2 single point, with a search for lower electronic states, in the DFT code, 3 runs (108 to 155 atoms): 19 to 27 s each on one H200.", "RPBE+D4 stresses of the perfect crystal, for its lattice, in the DFT code (1 atoms): 10 s on 16 vCPUs (AMD EPYC).", "RPBE+D4 single point, with a search for lower electronic states, in the DFT code, 4 runs (108 to 156 atoms): 20 to 59 s each on one H100.", "RPBE+D4 single point, with a search for lower electronic states, in the DFT code, 3 runs (108 to 155 atoms): 18 to 25 s each on one H200.", "r²SCAN+rVV10 relaxation (155 atoms): 44 s on one H200.", "r²SCAN+rVV10 relaxation, 7 runs (155 to 156 atoms): 27 to 66 s each on one H100.", "r²SCAN+rVV10 single point, with a search for lower electronic states, in the DFT code (155 atoms): 114 s on one H200.", "r²SCAN+rVV10 single point, with a search for lower electronic states, in the DFT code, 3 runs (155 to 156 atoms): 89 to 124 s each on one H100."]}